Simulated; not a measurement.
{"formula": "Fe4OF7", "space_group": "Cmc2_1", "property": "band gap", "method": {"name": "HSE06, without phonons or spin–orbit coupling", "program": "dft", "known_error": "In our tests on 44 magnetic insulators of 3d metals, HSE06 missed the measured gap, mostly an edge of absorption, by 0.7 eV on average, and was usually too wide."}, "notes": ["The least direct gap is taken within one spin.", "HSE06's band edges were sought on its k-mesh, at points where the ground state's bands lie at or near their edges, and where its own levels pointed to a narrower gap. So a place that symmetry doesn't fix is usually taken from those bands, and is only rough.", "Coordinates of k are in the reciprocal axes of the conventional cell.", "The remaining notes are on the crystal's structure and ground state.", "r²SCAN+U can choose the wrong magnetic order, or give one to a crystal that really has none."], "structure": {"cell": {"a": 6.366, "b": 13.744, "c": 6.589}, "sites": [["Fe", "4a", 0, 0.1251, 0], ["Fe", "4a", 0, 0.3736, 0.4618], ["Fe", "8b", 0.2383, 0.1246, 0.4605], ["O", "4a", 0, 0.1279, 0.2767], ["F", "4a", 0, 0.1259, 0.6917], ["F", "4a", 0, 0.3774, 0.1559], ["F", "4a", 0, 0.3779, 0.7622], ["F", "8b", 0.2357, 0.2209, 0.9696], ["F", "8b", 0.2386, 0.0305, 0.9707]], "relaxed_in": "r²SCAN+U (U = 2.5 eV on Fe)", "starting_structure": "a calculated one from the Alexandria database"}, "values": {"band_gap_eV": 1.84, "gap_type": "between opposite spins", "valence_top_at": "zone-boundary point k = (0, 1, 0)", "conduction_bottom_at": "Γ", "least_direct_gap_eV": 2.22, "least_direct_gap_at": "near k = (0.33, 0, 0)", "sizes_of_the_largest_moments_within_atomic_spheres_μB": {"Fe": 3.9, "O": 0.12}}, "ground_state": {"method": "r²SCAN+U", "program": "dft", "energy_above_hull_meV_per_atom": 29, "band_gap_eV": 1.21, "magnetic_order": "ferrimagnetic"}, "notes_on_the_results": {"notes": ["The valence top is in the majority spin, and the conduction bottom in the other."]}, "run_times": {"this_property": ["HSE06 single point with band energies (24 atoms, 36 k-points, bands at 4 k-points, spin-polarised): 1.8 min on 16 vCPUs (AMD EPYC)."]}}